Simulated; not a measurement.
{"material": "amorphous SiO₂/largely crystalline HfO₂ with an oxide layer of 50% Ga and 50% Nb", "family": "dipole layers between amorphous silica and largely crystalline hafnia", "design": {"dopant": "Ga", "codopant": "Nb", "share": 50}, "added_cations_1e14_per_cm2": {"Ga": 3.63, "Nb": 3.63}, "method": "Learned potentials made this structure. NEP89 quenched the two films, and PET-MAD relaxed them, and then, with every mass set to 25 u, melted the middle of the stack at 5000 K, held it at 3200 K for 4.5 ps, cooled it to 1400 K in 9 ps and then to 100 K, and relaxed it. r²SCAN at 500 eV (PAW, Γ point, dipole correction) then relaxed it for up to 12 steps, towards 0.12 eV/Å. Atoms tagged 0 stayed where the potentials put them, and those tagged 2 moved as one body. The undoped stacks' and crystalline oxides' values were calculated beforehand in the DFT code, with the same PAW files. A threshold shift is the vacuum step of a blank, which is the same stack with a layer of HfO₂, less this stack's.", "check_against_measurements": "This method missed its check: for six elements, differences between mean shifts were 0.32 V off, where 0.25 was allowed and predicting no change gives 0.44. That supports a large change's direction, and not its size. The other quantities are unchecked. No measured shift was compared for Ga. No measured shift was compared for Nb.", "limits": "There is no silicon channel, gate metal or fixed charge, and the layer was put at the interface by hand. The potentials have no explicit long-range electrostatics. PET-MAD's energies favour large dipoles more than r²SCAN's do, so it probably exaggerates differences between layers. The slab's free faces can set its gap. The melt's height is fixed by an assumed volume for each oxide, which the added thickness mostly repeats.", "note": "This is one small glass. Its step scatters from glass to glass by 0.6 to 1.2 V, depending on the layer, so only the mean of many is a prediction. A state's shares are as the DFT code divides it among the atoms, and another division would give other shares.", "zero_of_the_shifts": "The blank only adds HfO₂ to HfO₂, which should shift nothing, yet its vacuum step lies 0.26 ± 0.05 V from that of the stack with no layer, for an unknown cause. So the zero of these shifts is unsure by about that much, and those from the blank were mostly more negative than the measured ones. This layer's mean shift is negative from the blank and positive from the stack with no layer, so the calculation doesn't show which way it moves a threshold.", "threshold_shift_of_all_cells_V": {"mean": -0.053, "standard_error": 0.07, "cells": 127, "mean_from_the_stack_with_no_layer": 0.209}, "r2SCAN": {"vacuum_step_hafnia_less_silica_eV": -1.494, "slab_gap_eV": 3.273, "highest_filled_state_shares": {"O": 0.94, "Si": 0.01, "Hf": 0.03, "Nb": 0.0, "Ga": 0.01}, "lowest_empty_state_shares": {"O": 0.34, "Si": 0.02, "Hf": 0.04, "Nb": 0.59, "Ga": 0.01}, "threshold_shift_V": -0.283, "largest_force_left_eV_per_angstrom": 0.215, "dopants": {"Ga": {"effective_coordination_number": 4.39, "oxygen_bond_angstrom": 1.89, "share_of_its_oxygens_on_Si": 0.27, "share_of_its_oxygens_on_Hf": 0.73}, "Nb": {"effective_coordination_number": 4.1, "oxygen_bond_angstrom": 1.888, "share_of_its_oxygens_on_Si": 0.44, "share_of_its_oxygens_on_Hf": 0.56}}, "Si_O_Si_bridges": 41, "oxygens_on_one_Si": 14, "O_O_bonds": 0}, "structure_from_the_learned_potentials": {"cell_angstrom": [10.5, 10.5, 30.0], "elements": "O O Si O Si Si Si O O O O Si O O O O O O O Si O Si O Si O Si Si O O Si O Si O O O O O Si O O Si O Si Si O O Si O O O O Si Si O O O Si O Si O O O O O O O O Si O Si Si O O O O O Hf O O Hf Hf Hf O O Hf O O O O O Hf O O Hf Hf Hf Hf O O O O O Hf O Hf O O O Hf O O O O O O O Hf Hf Hf Hf Hf O Hf Hf O O O O O O Hf O O Hf O O O Hf O O Hf O O O O O O Nb O O O O Ga Ga O O O Ga Ga O O O Nb Nb Nb O O O", "tags": "101011100100100101101010100100100100001110111010000001001110011101100010112121111111211222211212121111211221211222221111112121111111211112211111111111111111111111111111", "positions_angstrom": [[5.574, 0.594, 11.014], [4.858, 1.587, 7.85], [5.073, 6.961, 9.768], [4.294, 5.002, 6.929], [2.543, 7.375, 13.316], [4.329, 1.528, 11.545], [0.258, 7.864, 11.703], [9.667, 4.363, 6.333], [8.791, 8.791, 8.477], [0.817, 3.348, 12.884], [9.619, 6.216, 7.996], [8.195, 3.984, 6.954], [4.727, 9.252, 15.433], [8.882, 0.385, 5.382], [7.023, 5.058, 6.598], [8.314, 5.53, 10.876], [2.601, 3.229, 6.117], [5.673, 9.54, 12.99], [9.518, 3.26, 10.725], [2.325, 1.642, 6.218], [2.984, 4.463, 19.963], [7.65, 1.052, 6.228], [6.147, 4.932, 12.904], [9.894, 7.629, 8.733], [6.692, 3.705, 10.591], [5.708, 5.776, 7.186], [1.197, 8.036, 6.457], [0.039, 5.522, 15.383], [0.794, 8.129, 8.055], [0.125, 5.529, 6.903], [7.256, 7.288, 12.95], [8.999, 10.402, 8.482], [2.305, 1.253, 7.821], [4.769, 5.758, 10.868], [0.942, 1.291, 5.475], [7.701, 0.554, 7.78], [5.988, 5.991, 8.773], [3.509, 1.893, 8.728], [9.998, 6.835, 12.755], [10.316, 9.389, 11.947], [6.145, 9.624, 11.463], [0.524, 9.231, 5.605], [5.495, 4.41, 11.465], [1.651, 9.16, 15.734], [8.765, 3.702, 13.083], [8.339, 3.732, 8.551], [6.249, 5.004, 14.576], [3.242, 3.494, 8.737], [4.696, 9.592, 7.294], [5.389, 7.23, 6.524], [7.774, 2.646, 6.175], [4.857, 0.524, 6.593], [4.173, 8.086, 7.202], [7.765, 9.756, 11.496], [3.883, 7.493, 8.695], [3.593, 0.827, 5.609], [8.217, 4.048, 10.126], [5.693, 8.312, 10.511], [9.21, 10.47, 11.479], [1.544, 5.079, 7.563], [6.196, 0.616, 5.694], [5.524, 1.094, 18.307], [3.338, 1.384, 10.253], [10.203, 7.401, 10.276], [0.556, 6.672, 5.836], [9.376, 0.448, 9.944], [2.098, 5.83, 13.679], [10.387, 0.167, 5.962], [2.803, 8.039, 6.341], [2.924, 4.26, 7.332], [9.908, 2.841, 12.249], [10.269, 0.291, 7.572], [4.992, 2.667, 21.314], [8.374, 0.914, 21.832], [5.993, 4.41, 22.794], [8.05, 5.381, 17.634], [1.718, 6.156, 23.771], [4.914, 6.176, 21.352], [1.899, 9.876, 18.377], [1.281, 6.109, 20.234], [6.302, 6.046, 18.222], [3.374, 0.692, 17.94], [1.845, 7.655, 11.854], [8.316, 7.872, 21.718], [9.403, 0.908, 23.549], [7.839, 2.64, 19.976], [6.175, 0.972, 15.14], [5.991, 0.91, 22.802], [8.189, 2.658, 23.896], [3.048, 7.908, 23.733], [6.881, 6.162, 22.176], [5.983, 3.566, 15.12], [10.072, 4.096, 17.977], [1.718, 9.654, 23.775], [3.949, 7.914, 21.857], [6.882, 2.659, 22.177], [1.51, 2.554, 20.006], [8.187, 6.152, 23.891], [7.173, 5.8, 20.065], [0.392, 7.886, 20.705], [9.827, 9.603, 19.34], [1.99, 7.921, 16.724], [9.405, 4.408, 23.536], [7.914, 5.285, 14.673], [6.063, 2.348, 16.789], [3.044, 0.906, 23.722], [10.466, 2.65, 22.833], [10.32, 1.668, 18.531], [6.881, 9.66, 22.179], [8.397, 4.451, 21.789], [2.46, 6.119, 21.934], [8.187, 9.654, 23.902], [10.466, 6.155, 22.835], [10.465, 9.654, 22.844], [5.991, 7.91, 22.803], [0.678, 4.403, 24.609], [3.982, 4.402, 21.865], [3.992, 0.917, 21.873], [10.229, 5.955, 17.307], [8.813, 4.414, 19.694], [3.292, 4.528, 17.885], [2.451, 2.619, 18.192], [9.403, 7.908, 23.545], [8.794, 7.999, 19.713], [3.046, 4.41, 23.721], [4.26, 6.404, 17.961], [9.388, 7.811, 17.478], [2.49, 9.645, 21.933], [5.652, 6.247, 15.372], [0.321, 4.186, 20.458], [5.759, 8.028, 14.305], [7.633, 8.688, 15.317], [0.678, 0.908, 24.618], [8.962, 0.867, 19.833], [5.329, 4.064, 17.815], [4.459, 9.374, 18.183], [2.487, 2.688, 21.89], [1.717, 2.655, 23.769], [0.677, 7.902, 24.616], [4.937, 9.645, 21.328], [1.292, 9.641, 20.207], [9.772, 6.237, 19.428], [0.389, 0.962, 20.745], [8.126, 2.599, 16.44], [4.536, 3.146, 11.731], [3.016, 0.939, 20.052], [0.048, 9.685, 15.8], [8.824, 9.298, 16.509], [2.522, 4.192, 15.912], [3.821, 1.051, 13.024], [4.121, 7.402, 13.338], [10.411, 2.92, 15.31], [6.229, 9.81, 18.574], [9.942, 2.538, 17.038], [1.843, 8.521, 14.239], [9.527, 1.267, 12.412], [7.937, 0.025, 17.641], [8.628, 3.523, 14.927], [3.227, 7.981, 18.127], [2.821, 7.803, 19.981], [4.129, 1.791, 16.235], [6.949, 7.973, 18.469], [8.367, 5.926, 12.732], [1.299, 4.394, 14.57], [4.459, 0.487, 14.795], [2.58, 10.497, 15.911], [1.576, 5.83, 18.221], [7.356, 9.868, 20.144]]}, "structure_after_r2SCAN": {"cell_angstrom": [10.5, 10.5, 30.0], "elements": "O O Si O Si Si Si O O O O Si O O O O O O O Si O Si O Si O Si Si O O Si O Si O O O O O Si O O Si O Si Si O O Si O O O O Si Si O O O Si O Si O O O O O O O O Si O Si Si O O O O O Hf O O Hf Hf Hf O O Hf O O O O O Hf O O Hf Hf Hf Hf O O O O O Hf O Hf O O O Hf O O O O O O O Hf Hf Hf Hf Hf O Hf Hf O O O O O O Hf O O Hf O O O Hf O O Hf O O O O O O Nb O O O O Ga Ga O O O Ga Ga O O O Nb Nb Nb O O O", "tags": "101011100100100101101010100100100100001110111010000001001110011101100010112121111111211222211212121111211221211222221111112121111111211112211111111111111111111111111111", "positions_angstrom": [[5.533, 0.446, 11.125], [4.858, 1.587, 7.85], [5.008, 6.868, 9.769], [4.294, 5.002, 6.929], [2.36, 6.993, 13.22], [4.246, 1.374, 11.549], [0.181, 7.703, 11.702], [9.667, 4.363, 6.333], [8.791, 8.791, 8.477], [0.582, 3.047, 12.727], [9.619, 6.216, 7.996], [8.195, 3.984, 6.954], [4.561, 8.88, 15.443], [8.882, 0.385, 5.382], [7.023, 5.058, 6.598], [8.294, 5.332, 10.952], [2.601, 3.229, 6.117], [5.452, 9.253, 13.018], [9.279, 2.958, 10.679], [2.325, 1.642, 6.218], [2.284, 3.816, 19.718], [7.65, 1.052, 6.228], [5.94, 4.757, 12.937], [9.894, 7.629, 8.733], [6.535, 3.633, 10.524], [5.708, 5.776, 7.186], [1.197, 8.036, 6.457], [-0.163, 5.25, 15.111], [0.794, 8.129, 8.055], [0.125, 5.529, 6.903], [7.144, 7.03, 12.969], [8.999, 10.402, 8.482], [2.305, 1.253, 7.821], [4.662, 5.635, 10.826], [0.942, 1.291, 5.475], [7.701, 0.554, 7.78], [5.988, 5.991, 8.773], [3.509, 1.893, 8.728], [9.902, 6.694, 12.754], [10.261, 9.235, 11.973], [6.041, 9.445, 11.53], [0.524, 9.231, 5.605], [5.354, 4.283, 11.455], [1.337, 8.661, 15.598], [8.494, 3.456, 13.01], [8.339, 3.732, 8.551], [6.131, 4.684, 14.582], [3.242, 3.494, 8.737], [4.696, 9.592, 7.294], [5.389, 7.23, 6.524], [7.774, 2.646, 6.175], [4.857, 0.524, 6.593], [4.173, 8.086, 7.202], [7.66, 9.513, 11.57], [3.883, 7.493, 8.695], [3.593, 0.827, 5.609], [8.092, 3.919, 10.127], [5.608, 8.175, 10.558], [9.09, 10.247, 11.51], [1.544, 5.079, 7.563], [6.196, 0.616, 5.694], [4.986, 0.485, 18.157], [3.346, 1.284, 10.201], [10.088, 7.322, 10.27], [0.556, 6.672, 5.836], [9.291, 0.308, 10.004], [1.947, 5.433, 13.502], [10.387, 0.167, 5.962], [2.803, 8.039, 6.341], [2.924, 4.26, 7.332], [9.632, 2.575, 12.203], [10.269, 0.291, 7.572], [4.264, 2.002, 21.008], [7.613, 0.377, 21.496], [5.233, 3.744, 22.511], [7.522, 4.589, 17.423], [0.958, 5.49, 23.488], [4.186, 5.504, 21.086], [1.4, 9.217, 18.049], [0.633, 5.447, 19.915], [5.78, 5.51, 17.789], [2.906, 0.119, 17.712], [1.757, 7.356, 11.731], [7.602, 7.198, 21.471], [8.643, 0.242, 23.266], [7.271, 1.974, 19.264], [5.891, 0.624, 14.996], [5.231, 0.244, 22.518], [7.429, 1.992, 23.612], [2.288, 7.242, 23.449], [6.121, 5.496, 21.893], [6.042, 3.177, 15.044], [9.613, 3.384, 17.849], [0.958, 8.988, 23.492], [3.21, 7.247, 21.599], [6.122, 1.993, 21.893], [0.814, 1.907, 19.675], [7.427, 5.486, 23.608], [6.59, 5.323, 19.76], [-0.316, 7.287, 20.385], [9.169, 8.928, 18.844], [1.798, 7.332, 16.386], [8.645, 3.742, 23.253], [7.776, 4.997, 14.69], [5.799, 1.766, 16.789], [2.284, 0.24, 23.439], [9.707, 1.984, 22.55], [9.898, 0.9, 18.23], [6.122, 8.994, 21.896], [7.595, 3.676, 21.471], [1.731, 5.47, 21.67], [7.427, 8.988, 23.619], [9.706, 5.489, 22.552], [9.705, 8.988, 22.561], [5.231, 7.244, 22.52], [-0.082, 3.737, 24.326], [3.236, 3.735, 21.605], [3.24, 0.252, 21.611], [9.628, 5.2, 17.0], [8.171, 3.779, 19.406], [2.798, 3.908, 17.681], [1.911, 2.004, 17.917], [8.644, 7.242, 23.262], [8.206, 7.28, 19.503], [2.286, 3.744, 23.438], [3.747, 5.776, 17.87], [8.97, 7.082, 17.169], [1.744, 8.986, 21.646], [5.493, 5.85, 15.491], [-0.343, 3.532, 20.276], [5.566, 7.685, 14.286], [7.393, 8.368, 15.273], [-0.082, 0.242, 24.335], [8.305, 0.213, 19.483], [4.844, 3.48, 17.594], [3.943, 8.763, 18.102], [1.756, 2.009, 21.619], [0.957, 1.989, 23.486], [-0.083, 7.236, 24.333], [4.2, 8.983, 21.066], [0.646, 9.024, 19.839], [9.184, 5.553, 19.138], [-0.322, 0.271, 20.478], [7.849, 1.84, 16.206], [4.445, 2.988, 11.762], [2.3, 0.29, 19.776], [-0.266, 9.155, 15.752], [8.548, 8.793, 16.564], [2.232, 3.687, 15.71], [3.612, 0.817, 12.935], [3.939, 7.038, 13.356], [10.042, 2.662, 15.161], [5.722, 9.183, 18.286], [9.622, 1.903, 16.784], [1.553, 8.14, 14.054], [9.254, 1.029, 12.49], [7.355, -0.427, 17.51], [8.124, 2.969, 14.785], [2.734, 7.377, 17.947], [2.14, 7.151, 19.727], [3.847, 1.334, 16.092], [6.51, 7.408, 18.026], [8.323, 5.714, 12.816], [1.029, 4.046, 14.381], [4.208, 0.075, 14.661], [2.267, 10.018, 15.736], [0.996, 5.215, 17.919], [6.756, 9.139, 19.924]]}, "run_times": ["melt and quench of 2 cells with the learned potential PET-MAD, 64 runs (168 atoms): 3,096 to 5,842 s each on 4 vCPUs (AMD EPYC, Intel Xeon).", "r²SCAN relaxation, 127 runs (168 atoms): 116 to 860 s each on 16 vCPUs (AMD EPYC, Intel Xeon).", "HSE06 single point, 4 runs (168 atoms): 423 to 811 s each on 16 vCPUs (AMD EPYC, Intel Xeon)."]}